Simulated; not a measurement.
{"series": "dissociative adsorption, as the reaction changes (crystal: Si₀.₇₅Ge₀.₂₅; face: (001)-2×1; cover of the other sites: H; strain: that of growth on Si; at the two atoms of one dimer (bare Si and bare Ge))", "what_changes": "the reaction", "about": "These values are gathered from the members' own records, and the series may have further members that aren't given here. A pair of members is compared in the methods that have both. The methods disagree on it if two put it in opposite orders, each by more than any stated margin, and it's otherwise too close to tell if one is within that margin. Signs are counted likewise. A percentage is null where the mean size is within the margin. Agreement between methods doesn't show that they're right.", "quantities": [{"quantity": "the barrier from the lowest earlier minimum on the surface to the saddle, in eV", "methods_and_checks": [{"for": ["B₂H₆(g) → BH₃* + BH₃(g)"], "about": "Plane-wave PAW DFT on slabs in the DFT code, with no zero-point terms. A learned potential proposed the structures, r²SCAN+rVV10 converged them, and any other method is a single point on those. This sort of step missed our check against measurements. Against 3 measured activation energies of hydrides' and HCl's sticking on Si(001) and Ge(001), with zero-point terms added and the lowest of our mechanisms for each, r²SCAN+rVV10 was off by 0.33 eV on average (98% of their mean size), and too low in each. On the same structures the error was 0.26 eV (77%) in HSE06-D3(BJ), 0.21 eV (62%) in rev-vdW-DF2, 0.19 eV (57%) in RPBE. An apparent activation energy of sticking is only a rough measure of the saddle's energy from the gas. RPBE has no dispersion term, so can put a state that dispersion binds, as it does a large adsorbed molecule, far too high. The methods' agreement is therefore also counted without it. A value “on a cluster” is a hybrid's on the slab, corrected to the named method on a cluster that is cut from it, and so isn't independent of that hybrid's."}, {"for": ["Ge₂H₆(g) → GeH₃* + GeH₃*", "SiHCl₃(g) → SiHCl₂* + Cl*", "SiH₂Cl₂(g) → SiH₂Cl* + Cl*", "Si₂H₆(g) → SiH₃* + SiH₃*"], "about": "Plane-wave PAW DFT on slabs in the DFT code, with no zero-point terms. A learned potential proposed the structures, r²SCAN+rVV10 converged them, and any other method is a single point on those. This sort of step missed our check against measurements. Against 3 measured activation energies of hydrides' and HCl's sticking on Si(001) and Ge(001), with zero-point terms added and the lowest of our mechanisms for each, r²SCAN+rVV10 was off by 0.33 eV on average (98% of their mean size), and too low in each. On the same structures the error was 0.26 eV (77%) in HSE06-D3(BJ), 0.21 eV (62%) in rev-vdW-DF2, 0.19 eV (57%) in RPBE. An apparent activation energy of sticking is only a rough measure of the saddle's energy from the gas. RPBE has no dispersion term, so can put a state that dispersion binds, as it does a large adsorbed molecule, far too high. The methods' agreement is therefore also counted without it."}], "members": [{"member": "B₂H₆(g) → BH₃* + BH₃(g)", "note": "Only a part of the step has a saddle."}, {"member": "Ge₂H₆(g) → GeH₃* + GeH₃*", "note": "Its own record lists a doubt.", "r²SCAN+rVV10": 0.81, "HSE06-D3(BJ)": 0.87, "rev-vdW-DF2": 0.79, "RPBE": 0.62, "ωB97M-V": 1.01}, {"member": "SiHCl₃(g) → SiHCl₂* + Cl*", "r²SCAN+rVV10": 0.24, "HSE06-D3(BJ)": 0.23, "rev-vdW-DF2": 0.29, "RPBE": 0.4, "ωB97M-V": 0.29}, {"member": "SiH₂Cl₂(g) → SiH₂Cl* + Cl*", "note": "Its own record lists a doubt.", "r²SCAN+rVV10": 0.13, "HSE06-D3(BJ)": 0.14, "rev-vdW-DF2": 0.2, "RPBE": 0.21, "ωB97M-V": 0.23}, {"member": "Si₂H₆(g) → SiH₃* + SiH₃*", "r²SCAN+rVV10": 0.7, "HSE06-D3(BJ)": 0.72, "rev-vdW-DF2": 0.73, "RPBE": 0.74, "ωB97M-V": 0.87}], "agreement": {"margin": 0.03, "all methods but RPBE": {"on_each_member's_sign": {"agree": 4, "disagree": 0}, "on_each_pair's_order": {"agree": 6, "disagree": 0}}, "all methods": {"on_each_member's_sign": {"agree": 4, "disagree": 0}, "on_each_pair's_order": {"agree": 5, "disagree": 1}}, "HSE06-D3(BJ) against r²SCAN+rVV10": {"on_each_member's_sign": {"agree": 4, "disagree": 0}, "on_each_pair's_order": {"agree": 6, "disagree": 0}, "mean_difference": 0.02, "mean_absolute_difference_as_percent_of_the_mean_size": 5.3, "mean_absolute_difference_in_changes_between_members_as_percent_of_their_mean_size": 8.8}, "rev-vdW-DF2 against r²SCAN+rVV10": {"on_each_member's_sign": {"agree": 4, "disagree": 0}, "on_each_pair's_order": {"agree": 6, "disagree": 0}, "mean_difference": 0.0325, "mean_absolute_difference_as_percent_of_the_mean_size": 9.0, "mean_absolute_difference_in_changes_between_members_as_percent_of_their_mean_size": 11.6}, "ωB97M-V against r²SCAN+rVV10": {"on_each_member's_sign": {"agree": 4, "disagree": 0}, "on_each_pair's_order": {"agree": 6, "disagree": 0}, "mean_difference": 0.13, "mean_absolute_difference_as_percent_of_the_mean_size": 27.7, "mean_absolute_difference_in_changes_between_members_as_percent_of_their_mean_size": 20.8}, "RPBE against r²SCAN+rVV10": {"on_each_member's_sign": {"agree": 4, "disagree": 0}, "on_each_pair's_order": {"agree": 5, "disagree": 1}, "mean_difference": 0.0225, "mean_absolute_difference_as_percent_of_the_mean_size": 25.0, "mean_absolute_difference_in_changes_between_members_as_percent_of_their_mean_size": 43.6}}}, {"quantity": "the largest rise on the whole way from the reactants to the products, any desorption included, in eV", "methods_and_checks": [{"for": ["B₂H₆(g) → BH₃* + BH₃(g)"], "about": "Plane-wave PAW DFT on slabs in the DFT code, with no zero-point terms. A learned potential proposed the structures, r²SCAN+rVV10 converged them, and any other method is a single point on those. This sort of step missed our check against measurements. Against 3 measured activation energies of hydrides' and HCl's sticking on Si(001) and Ge(001), with zero-point terms added and the lowest of our mechanisms for each, r²SCAN+rVV10 was off by 0.33 eV on average (98% of their mean size), and too low in each. On the same structures the error was 0.26 eV (77%) in HSE06-D3(BJ), 0.21 eV (62%) in rev-vdW-DF2, 0.19 eV (57%) in RPBE. An apparent activation energy of sticking is only a rough measure of the saddle's energy from the gas. RPBE has no dispersion term, so can put a state that dispersion binds, as it does a large adsorbed molecule, far too high. The methods' agreement is therefore also counted without it. A value “on a cluster” is a hybrid's on the slab, corrected to the named method on a cluster that is cut from it, and so isn't independent of that hybrid's."}, {"for": ["Ge₂H₆(g) → GeH₃* + GeH₃*", "SiHCl₃(g) → SiHCl₂* + Cl*", "SiH₂Cl₂(g) → SiH₂Cl* + Cl*", "Si₂H₆(g) → SiH₃* + SiH₃*"], "about": "Plane-wave PAW DFT on slabs in the DFT code, with no zero-point terms. A learned potential proposed the structures, r²SCAN+rVV10 converged them, and any other method is a single point on those. This sort of step missed our check against measurements. Against 3 measured activation energies of hydrides' and HCl's sticking on Si(001) and Ge(001), with zero-point terms added and the lowest of our mechanisms for each, r²SCAN+rVV10 was off by 0.33 eV on average (98% of their mean size), and too low in each. On the same structures the error was 0.26 eV (77%) in HSE06-D3(BJ), 0.21 eV (62%) in rev-vdW-DF2, 0.19 eV (57%) in RPBE. An apparent activation energy of sticking is only a rough measure of the saddle's energy from the gas. RPBE has no dispersion term, so can put a state that dispersion binds, as it does a large adsorbed molecule, far too high. The methods' agreement is therefore also counted without it."}], "members": [{"member": "B₂H₆(g) → BH₃* + BH₃(g)", "r²SCAN+rVV10": 0.58, "CCSD(T) on a cluster": 0.39, "HSE06-D3(BJ)": 0.63, "rev-vdW-DF2": 0.62, "RPBE": 0.55, "ωB97M-V": 0.43}, {"member": "Ge₂H₆(g) → GeH₃* + GeH₃*", "note": "Its own record lists a doubt.", "r²SCAN+rVV10": 0.81, "HSE06-D3(BJ)": 0.87, "rev-vdW-DF2": 0.79, "RPBE": 0.82, "ωB97M-V": 1.01}, {"member": "SiHCl₃(g) → SiHCl₂* + Cl*", "r²SCAN+rVV10": 0.24, "HSE06-D3(BJ)": 0.23, "rev-vdW-DF2": 0.29, "RPBE": 0.55, "ωB97M-V": 0.29}, {"member": "SiH₂Cl₂(g) → SiH₂Cl* + Cl*", "note": "Its own record lists a doubt.", "r²SCAN+rVV10": 0.13, "HSE06-D3(BJ)": 0.14, "rev-vdW-DF2": 0.2, "RPBE": 0.35, "ωB97M-V": 0.23}, {"member": "Si₂H₆(g) → SiH₃* + SiH₃*", "r²SCAN+rVV10": 0.7, "HSE06-D3(BJ)": 0.72, "rev-vdW-DF2": 0.73, "RPBE": 0.89, "ωB97M-V": 0.87}], "agreement": {"margin": 0.03, "all methods but CCSD(T) on a cluster and RPBE": {"on_each_member's_sign": {"agree": 5, "disagree": 0}, "on_each_pair's_order": {"agree": 10, "disagree": 0}}, "all methods": {"on_each_member's_sign": {"agree": 5, "disagree": 0}, "on_each_pair's_order": {"agree": 8, "disagree": 1, "too_close_to_tell": 1}}, "HSE06-D3(BJ) against r²SCAN+rVV10": {"on_each_member's_sign": {"agree": 5, "disagree": 0}, "on_each_pair's_order": {"agree": 10, "disagree": 0}, "mean_difference": 0.026, "mean_absolute_difference_as_percent_of_the_mean_size": 6.1, "mean_absolute_difference_in_changes_between_members_as_percent_of_their_mean_size": 9.9}, "rev-vdW-DF2 against r²SCAN+rVV10": {"on_each_member's_sign": {"agree": 5, "disagree": 0}, "on_each_pair's_order": {"agree": 10, "disagree": 0}, "mean_difference": 0.034, "mean_absolute_difference_as_percent_of_the_mean_size": 8.5, "mean_absolute_difference_in_changes_between_members_as_percent_of_their_mean_size": 11.0}, "ωB97M-V against r²SCAN+rVV10": {"on_each_member's_sign": {"agree": 5, "disagree": 0}, "on_each_pair's_order": {"agree": 10, "disagree": 0}, "mean_difference": 0.074, "mean_absolute_difference_as_percent_of_the_mean_size": 27.2, "mean_absolute_difference_in_changes_between_members_as_percent_of_their_mean_size": 45.1}, "RPBE against r²SCAN+rVV10": {"on_each_member's_sign": {"agree": 5, "disagree": 0}, "on_each_pair's_order": {"agree": 8, "disagree": 1, "too_close_to_tell": 1}, "mean_difference": 0.14, "mean_absolute_difference_as_percent_of_the_mean_size": 30.9, "mean_absolute_difference_in_changes_between_members_as_percent_of_their_mean_size": 48.9}}}, {"quantity": "the saddle's energy from the gas, in eV", "methods_and_checks": [{"for": ["B₂H₆(g) → BH₃* + BH₃(g)"], "about": "Plane-wave PAW DFT on slabs in the DFT code, with no zero-point terms. A learned potential proposed the structures, r²SCAN+rVV10 converged them, and any other method is a single point on those. This sort of step missed our check against measurements. Against 3 measured activation energies of hydrides' and HCl's sticking on Si(001) and Ge(001), with zero-point terms added and the lowest of our mechanisms for each, r²SCAN+rVV10 was off by 0.33 eV on average (98% of their mean size), and too low in each. On the same structures the error was 0.26 eV (77%) in HSE06-D3(BJ), 0.21 eV (62%) in rev-vdW-DF2, 0.19 eV (57%) in RPBE. An apparent activation energy of sticking is only a rough measure of the saddle's energy from the gas. RPBE has no dispersion term, so can put a state that dispersion binds, as it does a large adsorbed molecule, far too high. The methods' agreement is therefore also counted without it. A value “on a cluster” is a hybrid's on the slab, corrected to the named method on a cluster that is cut from it, and so isn't independent of that hybrid's."}, {"for": ["Ge₂H₆(g) → GeH₃* + GeH₃*", "SiHCl₃(g) → SiHCl₂* + Cl*", "SiH₂Cl₂(g) → SiH₂Cl* + Cl*", "Si₂H₆(g) → SiH₃* + SiH₃*"], "about": "Plane-wave PAW DFT on slabs in the DFT code, with no zero-point terms. A learned potential proposed the structures, r²SCAN+rVV10 converged them, and any other method is a single point on those. This sort of step missed our check against measurements. Against 3 measured activation energies of hydrides' and HCl's sticking on Si(001) and Ge(001), with zero-point terms added and the lowest of our mechanisms for each, r²SCAN+rVV10 was off by 0.33 eV on average (98% of their mean size), and too low in each. On the same structures the error was 0.26 eV (77%) in HSE06-D3(BJ), 0.21 eV (62%) in rev-vdW-DF2, 0.19 eV (57%) in RPBE. An apparent activation energy of sticking is only a rough measure of the saddle's energy from the gas. RPBE has no dispersion term, so can put a state that dispersion binds, as it does a large adsorbed molecule, far too high. The methods' agreement is therefore also counted without it."}], "members": [{"member": "B₂H₆(g) → BH₃* + BH₃(g)", "note": "Only a part of the step has a saddle."}, {"member": "Ge₂H₆(g) → GeH₃* + GeH₃*", "note": "Its own record lists a doubt.", "r²SCAN+rVV10": 0.22, "HSE06-D3(BJ)": 0.08, "rev-vdW-DF2": 0.23, "RPBE": 0.82, "ωB97M-V": 0.32}, {"member": "SiHCl₃(g) → SiHCl₂* + Cl*", "r²SCAN+rVV10": -0.14, "HSE06-D3(BJ)": -0.31, "rev-vdW-DF2": -0.08, "RPBE": 0.55, "ωB97M-V": -0.22}, {"member": "SiH₂Cl₂(g) → SiH₂Cl* + Cl*", "note": "Its own record lists a doubt.", "r²SCAN+rVV10": -0.28, "HSE06-D3(BJ)": -0.4, "rev-vdW-DF2": -0.18, "RPBE": 0.35, "ωB97M-V": -0.33}, {"member": "Si₂H₆(g) → SiH₃* + SiH₃*", "r²SCAN+rVV10": 0.21, "HSE06-D3(BJ)": 0.07, "rev-vdW-DF2": 0.3, "RPBE": 0.89, "ωB97M-V": 0.26}], "agreement": {"margin": 0.03, "all methods but RPBE": {"on_each_member's_sign": {"agree": 4, "disagree": 0}, "on_each_pair's_order": {"agree": 5, "disagree": 1}}, "all methods": {"on_each_member's_sign": {"agree": 2, "disagree": 2}, "on_each_pair's_order": {"agree": 5, "disagree": 1}}, "HSE06-D3(BJ) against r²SCAN+rVV10": {"on_each_member's_sign": {"agree": 4, "disagree": 0}, "on_each_pair's_order": {"agree": 5, "disagree": 0, "too_close_to_tell": 1}, "mean_difference": -0.142, "mean_absolute_difference_as_percent_of_the_mean_size": 67.1, "mean_absolute_difference_in_changes_between_members_as_percent_of_their_mean_size": 8.1}, "rev-vdW-DF2 against r²SCAN+rVV10": {"on_each_member's_sign": {"agree": 4, "disagree": 0}, "on_each_pair's_order": {"agree": 5, "disagree": 0, "too_close_to_tell": 1}, "mean_difference": 0.065, "mean_absolute_difference_as_percent_of_the_mean_size": 30.6, "mean_absolute_difference_in_changes_between_members_as_percent_of_their_mean_size": 16.2}, "ωB97M-V against r²SCAN+rVV10": {"on_each_member's_sign": {"agree": 4, "disagree": 0}, "on_each_pair's_order": {"agree": 5, "disagree": 0, "too_close_to_tell": 1}, "mean_difference": 0.005, "mean_absolute_difference_as_percent_of_the_mean_size": 32.9, "mean_absolute_difference_in_changes_between_members_as_percent_of_their_mean_size": 34.6}, "RPBE against r²SCAN+rVV10": {"on_each_member's_sign": {"agree": 2, "disagree": 2}, "on_each_pair's_order": {"agree": 5, "disagree": 0, "too_close_to_tell": 1}, "mean_difference": 0.65, "mean_absolute_difference_as_percent_of_the_mean_size": 305.9, "mean_absolute_difference_in_changes_between_members_as_percent_of_their_mean_size": 17.3}}}, {"quantity": "the adsorption energy, in eV", "methods_and_checks": [{"for": ["B₂H₆(g) → BH₃* + BH₃(g)"], "about": "Plane-wave PAW DFT on slabs in the DFT code, with no zero-point terms. A learned potential proposed the structures, r²SCAN+rVV10 converged them, and any other method is a single point on those. This sort of step missed our check against measurements. Against 3 measured activation energies of hydrides' and HCl's sticking on Si(001) and Ge(001), with zero-point terms added and the lowest of our mechanisms for each, r²SCAN+rVV10 was off by 0.33 eV on average (98% of their mean size), and too low in each. On the same structures the error was 0.26 eV (77%) in HSE06-D3(BJ), 0.21 eV (62%) in rev-vdW-DF2, 0.19 eV (57%) in RPBE. An apparent activation energy of sticking is only a rough measure of the saddle's energy from the gas. RPBE has no dispersion term, so can put a state that dispersion binds, as it does a large adsorbed molecule, far too high. The methods' agreement is therefore also counted without it. A value “on a cluster” is a hybrid's on the slab, corrected to the named method on a cluster that is cut from it, and so isn't independent of that hybrid's."}, {"for": ["Ge₂H₆(g) → GeH₃* + GeH₃*", "SiHCl₃(g) → SiHCl₂* + Cl*", "SiH₂Cl₂(g) → SiH₂Cl* + Cl*", "Si₂H₆(g) → SiH₃* + SiH₃*"], "about": "Plane-wave PAW DFT on slabs in the DFT code, with no zero-point terms. A learned potential proposed the structures, r²SCAN+rVV10 converged them, and any other method is a single point on those. This sort of step missed our check against measurements. Against 3 measured activation energies of hydrides' and HCl's sticking on Si(001) and Ge(001), with zero-point terms added and the lowest of our mechanisms for each, r²SCAN+rVV10 was off by 0.33 eV on average (98% of their mean size), and too low in each. On the same structures the error was 0.26 eV (77%) in HSE06-D3(BJ), 0.21 eV (62%) in rev-vdW-DF2, 0.19 eV (57%) in RPBE. An apparent activation energy of sticking is only a rough measure of the saddle's energy from the gas. RPBE has no dispersion term, so can put a state that dispersion binds, as it does a large adsorbed molecule, far too high. The methods' agreement is therefore also counted without it."}], "members": [{"member": "B₂H₆(g) → BH₃* + BH₃(g)", "r²SCAN+rVV10": -0.31, "CCSD(T) on a cluster": -0.29, "HSE06-D3(BJ)": -0.38, "rev-vdW-DF2": -0.28, "RPBE": 0.11, "ωB97M-V": -0.37}, {"member": "Ge₂H₆(g) → GeH₃* + GeH₃*", "note": "Its own record lists a doubt.", "r²SCAN+rVV10": -0.59, "HSE06-D3(BJ)": -0.78, "rev-vdW-DF2": -0.56, "RPBE": 0.21, "ωB97M-V": -0.69}, {"member": "SiHCl₃(g) → SiHCl₂* + Cl*", "r²SCAN+rVV10": -0.38, "HSE06-D3(BJ)": -0.54, "rev-vdW-DF2": -0.38, "RPBE": 0.16, "ωB97M-V": -0.51}, {"member": "SiH₂Cl₂(g) → SiH₂Cl* + Cl*", "note": "Its own record lists a doubt.", "r²SCAN+rVV10": -0.41, "HSE06-D3(BJ)": -0.54, "rev-vdW-DF2": -0.39, "RPBE": 0.14, "ωB97M-V": -0.55}, {"member": "Si₂H₆(g) → SiH₃* + SiH₃*", "r²SCAN+rVV10": -0.49, "HSE06-D3(BJ)": -0.66, "rev-vdW-DF2": -0.43, "RPBE": 0.15, "ωB97M-V": -0.61}], "agreement": {"margin": 0.03, "all methods but CCSD(T) on a cluster and RPBE": {"on_each_member's_sign": {"agree": 5, "disagree": 0}, "on_each_pair's_order": {"agree": 9, "disagree": 0, "too_close_to_tell": 1}}, "all methods": {"on_each_member's_sign": {"agree": 0, "disagree": 5}, "on_each_pair's_order": {"agree": 0, "disagree": 6, "too_close_to_tell": 4}}, "HSE06-D3(BJ) against r²SCAN+rVV10": {"on_each_member's_sign": {"agree": 5, "disagree": 0}, "on_each_pair's_order": {"agree": 9, "disagree": 0, "too_close_to_tell": 1}, "mean_difference": -0.144, "mean_absolute_difference_as_percent_of_the_mean_size": 33.0, "mean_absolute_difference_in_changes_between_members_as_percent_of_their_mean_size": 41.8}, "rev-vdW-DF2 against r²SCAN+rVV10": {"on_each_member's_sign": {"agree": 5, "disagree": 0}, "on_each_pair's_order": {"agree": 9, "disagree": 0, "too_close_to_tell": 1}, "mean_difference": 0.028, "mean_absolute_difference_as_percent_of_the_mean_size": 6.4, "mean_absolute_difference_in_changes_between_members_as_percent_of_their_mean_size": 19.4}, "ωB97M-V against r²SCAN+rVV10": {"on_each_member's_sign": {"agree": 5, "disagree": 0}, "on_each_pair's_order": {"agree": 9, "disagree": 0, "too_close_to_tell": 1}, "mean_difference": -0.11, "mean_absolute_difference_as_percent_of_the_mean_size": 25.2, "mean_absolute_difference_in_changes_between_members_as_percent_of_their_mean_size": 28.4}, "RPBE against r²SCAN+rVV10": {"on_each_member's_sign": {"agree": 0, "disagree": 5}, "on_each_pair's_order": {"agree": 0, "disagree": 6, "too_close_to_tell": 4}, "mean_difference": 0.59, "mean_absolute_difference_as_percent_of_the_mean_size": 135.3, "mean_absolute_difference_in_changes_between_members_as_percent_of_their_mean_size": 128.4}}}, {"quantity": "the reaction energy, in eV", "methods_and_checks": [{"for": ["B₂H₆(g) → BH₃* + BH₃(g)"], "about": "Plane-wave PAW DFT on slabs in the DFT code, with no zero-point terms. A learned potential proposed the structures, r²SCAN+rVV10 converged them, and any other method is a single point on those. This sort of step missed our check against measurements. Against 3 measured activation energies of hydrides' and HCl's sticking on Si(001) and Ge(001), with zero-point terms added and the lowest of our mechanisms for each, r²SCAN+rVV10 was off by 0.33 eV on average (98% of their mean size), and too low in each. On the same structures the error was 0.26 eV (77%) in HSE06-D3(BJ), 0.21 eV (62%) in rev-vdW-DF2, 0.19 eV (57%) in RPBE. An apparent activation energy of sticking is only a rough measure of the saddle's energy from the gas. RPBE has no dispersion term, so can put a state that dispersion binds, as it does a large adsorbed molecule, far too high. The methods' agreement is therefore also counted without it. A value “on a cluster” is a hybrid's on the slab, corrected to the named method on a cluster that is cut from it, and so isn't independent of that hybrid's."}, {"for": ["Ge₂H₆(g) → GeH₃* + GeH₃*", "SiHCl₃(g) → SiHCl₂* + Cl*", "SiH₂Cl₂(g) → SiH₂Cl* + Cl*", "Si₂H₆(g) → SiH₃* + SiH₃*"], "about": "Plane-wave PAW DFT on slabs in the DFT code, with no zero-point terms. A learned potential proposed the structures, r²SCAN+rVV10 converged them, and any other method is a single point on those. This sort of step missed our check against measurements. Against 3 measured activation energies of hydrides' and HCl's sticking on Si(001) and Ge(001), with zero-point terms added and the lowest of our mechanisms for each, r²SCAN+rVV10 was off by 0.33 eV on average (98% of their mean size), and too low in each. On the same structures the error was 0.26 eV (77%) in HSE06-D3(BJ), 0.21 eV (62%) in rev-vdW-DF2, 0.19 eV (57%) in RPBE. An apparent activation energy of sticking is only a rough measure of the saddle's energy from the gas. RPBE has no dispersion term, so can put a state that dispersion binds, as it does a large adsorbed molecule, far too high. The methods' agreement is therefore also counted without it."}], "members": [{"member": "B₂H₆(g) → BH₃* + BH₃(g)", "r²SCAN+rVV10": 0.17, "CCSD(T) on a cluster": 0.03, "HSE06-D3(BJ)": 0.22, "rev-vdW-DF2": 0.34, "RPBE": 0.55, "ωB97M-V": 0.05}, {"member": "Ge₂H₆(g) → GeH₃* + GeH₃*", "note": "Its own record lists a doubt.", "r²SCAN+rVV10": -2.39, "HSE06-D3(BJ)": -2.61, "rev-vdW-DF2": -2.11, "RPBE": -1.49, "ωB97M-V": -2.53}, {"member": "SiHCl₃(g) → SiHCl₂* + Cl*", "note": "In RPBE another of its products lies lower.", "r²SCAN+rVV10": -2.22, "HSE06-D3(BJ)": -2.45, "rev-vdW-DF2": -1.98, "RPBE": -1.14, "ωB97M-V": -2.41}, {"member": "SiH₂Cl₂(g) → SiH₂Cl* + Cl*", "note": "Its own record lists a doubt.", "r²SCAN+rVV10": -2.13, "HSE06-D3(BJ)": -2.3, "rev-vdW-DF2": -1.87, "RPBE": -1.28, "ωB97M-V": -2.27}, {"member": "Si₂H₆(g) → SiH₃* + SiH₃*", "r²SCAN+rVV10": -2.39, "HSE06-D3(BJ)": -2.59, "rev-vdW-DF2": -2.12, "RPBE": -1.51, "ωB97M-V": -2.54}], "agreement": {"margin": 0.03, "all methods but CCSD(T) on a cluster and RPBE": {"on_each_member's_sign": {"agree": 5, "disagree": 0}, "on_each_pair's_order": {"agree": 9, "disagree": 0, "too_close_to_tell": 1}}, "all methods": {"on_each_member's_sign": {"agree": 4, "disagree": 0, "too_close_to_tell": 1}, "on_each_pair's_order": {"agree": 8, "disagree": 1, "too_close_to_tell": 1}}, "HSE06-D3(BJ) against r²SCAN+rVV10": {"on_each_member's_sign": {"agree": 5, "disagree": 0}, "on_each_pair's_order": {"agree": 9, "disagree": 0, "too_close_to_tell": 1}, "mean_difference": -0.154, "mean_absolute_difference_as_percent_of_the_mean_size": 9.4, "mean_absolute_difference_in_changes_between_members_as_percent_of_their_mean_size": 11.3}, "rev-vdW-DF2 against r²SCAN+rVV10": {"on_each_member's_sign": {"agree": 5, "disagree": 0}, "on_each_pair's_order": {"agree": 9, "disagree": 0, "too_close_to_tell": 1}, "mean_difference": 0.244, "mean_absolute_difference_as_percent_of_the_mean_size": 13.1, "mean_absolute_difference_in_changes_between_members_as_percent_of_their_mean_size": 4.6}, "ωB97M-V against r²SCAN+rVV10": {"on_each_member's_sign": {"agree": 5, "disagree": 0}, "on_each_pair's_order": {"agree": 9, "disagree": 0, "too_close_to_tell": 1}, "mean_difference": -0.148, "mean_absolute_difference_as_percent_of_the_mean_size": 8.0, "mean_absolute_difference_in_changes_between_members_as_percent_of_their_mean_size": 2.8}, "RPBE against r²SCAN+rVV10": {"on_each_member's_sign": {"agree": 5, "disagree": 0}, "on_each_pair's_order": {"agree": 8, "disagree": 1, "too_close_to_tell": 1}, "mean_difference": 0.818, "mean_absolute_difference_as_percent_of_the_mean_size": 44.0, "mean_absolute_difference_in_changes_between_members_as_percent_of_their_mean_size": 27.0}}}]}